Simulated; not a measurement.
{"formula": "ScMnGe", "space_group": "P-62m", "property": "dilute substitutional solute", "of": {"solute": "P"}, "method": {"name": "r²SCAN supercell, relaxed in a fixed cell and corrected for its strain", "program": "dft", "known_error": "In pure non-magnetic metals, plain r²SCAN missed 22 measured heats of solution by 0.13 eV on average and up to 0.5, 32 changes of volume by 0.6 Å³ and up to 3.8, with transition metals' the worst, and 18 bindings with a vacancy by 0.07 eV and up to 0.2, and all three heats at saturation were 0.3 to 0.7 eV too high; no compound was checked; no magnet was checked in this functional."}, "notes": ["One atom of P took the place of one of Ge or Mn or Sc in an antiferromagnetic supercell of 72 atoms that repeats every 10.4 Å, and the atoms were relaxed in the fixed cell. Each of nine unlike sites was calculated.", "An element's sites are numbered in the order in which the structure lists them.", "The remaining notes are on the crystal's structure and ground state.", "r²SCAN can give a metal moments that are too large, or that the real one lacks, and can choose the wrong order.", "r²SCAN's large moments on Mn made several metals' volumes over 5% too large in our tests."], "caution": "The crystal's structure or ground state is in some doubt; see the notes after the results.", "values": {"replaces": "Ge", "site": ["Ge", "2d", "1/3", "2/3", 0.5], "heat_of_solution_from_its_element_eV": -2.42, "chemical_potential_of_the_replaced_atom_for_that_heat_from_its_element_eV": -1.44, "heat_of_solution_at_saturation_eV": 0.36, "change_of_volume_Å3_per_solute_atom": -6.2}, "structure": {"cell": {"a": 6.725, "c": 3.966}, "sites": [["Sc", "3f", 0.4185, 0, 0], ["Mn", "3g", 0.7583, 0, 0.5], ["Ge", "1a", 0, 0, 0], ["Ge", "2d", "1/3", "2/3", 0.5]], "relaxed_in": "r²SCAN", "starting_structure": "a calculated one from the Materials Project"}, "ground_state": {"method": "r²SCAN", "program": "dft", "energy_above_hull_meV_per_atom": 0, "magnetic_order": "antiferromagnetic"}, "notes_on_the_results": {"notes": ["Its heat of solution on Ge2 is −2.42 eV, counted from black P (space group Cmce; measured enthalpies usually start from red P or else from white P, which lies higher), so dissolving it gives off heat. That is for the growth of the host that favours the solute most, with a chemical potential, counted from the element at 0 K, of −1.44 eV for Ge, in equilibrium with elemental Mn and solid Sc₅Ge₃ from the Materials Project. The heat would be −2.39 eV on Ge1, −2.38 eV on Ge2, 0.64 eV on Mn, 0.72 eV on Mn, 0.74 eV on Mn, 1.21 eV on Sc, 1.23 eV on Sc and 1.32 eV on Sc, in the growth that favours each. So those differences needn't be site preferences. The P prefers the site of Ge2 to that of Mn by 3.31 eV where the host is grown poorest in Ge, the site of Ge2 to that of Mn by 1.78 eV where it is poorest in Mn, and the site of Ge2 to that of Mn by 1.83 eV where it is poorest in Sc. At saturation the heat on Ge2 is 0.36 eV, with chemical potentials, counted from the elements at 0 K, of −2.00 eV for P and −0.66 eV for Ge, in equilibrium with elemental Mn and solid ScP from the Materials Project. The higher the heat at saturation, the less dissolves.", "With the P on Ge2, relaxing moves the nearest atoms: 3 Mn by 0.06 Å inwards; 6 Sc by 0.04 Å inwards. The P stays on the site, and as nearest neighbours has 3 Mn at 2.53 to 2.56 Å and 6 Sc at 2.79 Å. By the cell's stress and the host's bulk modulus, each atom of P would shrink the crystal by 6.2 Å³, or 36% of a mean atom's volume. The P itself has next to no moment. The cell has a net moment of 0.79 μB.", "On Ge1 the P would change the volume by −6.2 Å³, and has 6 Mn at 2.48 to 2.51 Å and 3 Sc at 2.71 to 2.80 Å. On Ge2 it would change the volume by −6.1 Å³, and has 3 Mn at 2.50 to 2.66 Å and 6 Sc at 2.79 to 2.82 Å. On Mn it would change the volume by +7.6 Å³, ends 0.67 Å off the site, and has 1 Ge at 2.34 Å, 4 Sc at 2.64 to 2.73 Å and 1 Mn at 2.73 Å. On Mn it would change the volume by +7.2 Å³, ends 0.66 Å off the site, and has 1 Ge at 2.34 Å and 4 Sc at 2.67 to 2.74 Å. On Sc it would change the volume by +3.8 Å³, ends 0.83 Å off the site, and has 2 Ge at 2.45 Å, 2 Mn at 2.71 Å and 2 Sc at 2.83 to 2.89 Å.", "No site between the atoms was calculated. Each cell was relaxed again after the P had been pushed 0.3 Å off its place, so that no symmetry could hold it. That gained no more than 0.02 eV. A lower form may still have been missed. Zero-point motion and the entropy of vibrations are left out.", "The remaining notes are on the crystal's structure and ground state.", "In its magnetic order, a distortion strains the crystal by up to 0.4% and shifts atoms by up to 0.03 Å, which is averaged out in the structure that is given."]}, "run_times": {"this_property": ["Choice of a supercell: 3 s on 16 vCPUs (AMD EPYC).", "r²SCAN single point (18 atoms, 512 k-points, spin-polarised): 79 s on 16 vCPUs (AMD EPYC).", "r²SCAN single point, 11 runs (spin-polarised): from 63 s (18 atoms, 512 k-points) to 18 min (72 atoms, 128 k-points) on 16 vCPUs, summing to 91 min.", "r²SCAN relaxation in a fixed cell, 27 runs (72 atoms, 18 k-points, spin-polarised): from 2.4 min (4 steps) to 6.3 min (11 steps) on 16 vCPUs (AMD EPYC), summing to 1.7 h.", "Together these used 52 vCPU-hours.", "Its runs, timed or not, include those on the perfect crystal, but not any shared ones behind its elements' energies and its competing phases."]}}